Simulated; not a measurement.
{"formula": "Pd5Cu5B2", "space_group": "F-43m", "property": "plasma frequency and Fermi velocity", "method": {"name": "r²SCAN", "program": "The DFT code and BoltzTraP2 26.3.1", "known_error": "In our tests on 28 metals, its plasma frequencies missed the measured ones by 13% in the median and were mostly too high, most of all in the magnets Fe and FeSn, at 1.7 and 2.6 times the measured."}, "notes": ["BoltzTraP2 interpolated the bands from 195 irreducible k-points. The sums over the Fermi surface are at 300 K, without spin–orbit coupling. The plasma frequency is Drude's, unscreened. All electrons are taken to have one mean free path λ, which isn't calculated. Correlations that make electrons heavier are left out."], "values": {"plasma_frequency_eV": 3.08, "rms_fermi_velocity_1e5_m_per_s": 4.0, "resistivity_times_mean_free_path_1e-16_ohm_m2": 22.9}, "structure": {"cell": {"a": 10.517}, "sites": [["Pd", "16e", 0.1549, 0.1549, 0.1549], ["Pd", "24f", 0.3055, 0, 0], ["Cu", "16e", 0.9167, 0.9167, 0.9167], ["Cu", "24g", 0.5763, 0.25, 0.25], ["B", "16e", 0.362, 0.362, 0.362]], "relaxed_in": "r²SCAN", "starting_structure": "a measured one from the Crystallography Open Database"}, "ground_state": {"method": "r²SCAN", "program": "dft", "energy_above_hull_meV_per_atom": 27, "magnetic_order": "none"}, "notes_on_the_results": {"notes": ["On their own k-mesh, these sums have 0.27 states per eV and atom at the Fermi level."]}, "run_times": {"this_property": ["r²SCAN single point with band energies, 7 runs (24 atoms, 6×6×6 k-mesh): from 27 s (bands at 35 k-points) to 2.7 min (bands at 320 k-points) on 16 vCPUs (AMD EPYC), summing to 8.9 min.", "BoltzTraP2, band interpolation and Boltzmann transport, 4 runs (24 atoms, 9 bands): from 4 s (73 irreducible k-points) to 6 s (195 irreducible k-points) on 4 vCPUs (AMD EPYC), summing to 21 s.", "Together these used 2.4 vCPU-hours."]}}